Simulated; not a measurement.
{"formula": "Ba3Ag4Ga4", "space_group": "Immm", "property": "electric field gradients and quadrupole couplings", "method": {"name": "r²SCAN", "program": "dft", "known_error": "In our tests on 74 crystals, 83 quadrupole couplings of various elements lay typically 10% from the measured ones, and within 25% four times in five, though small ones can be far off."}, "notes": ["The gradients are for atoms at rest. Vzz is the tensor's principal value of largest size. A coupling is the size of eQVzz/h, for the isotope's tabulated quadrupole moment Q (Stone, IAEA, INDC(NDS)-0833, 2021). A site's number counts its element's sites in the structure's order."], "caution": "Some of these results are doubtful; see the notes after them.", "structure": {"cell": {"a": 4.628, "b": 4.708, "c": 27.024}, "sites": [["Ba", "2a", 0, 0, 0], ["Ba", "4j", 0.5, 0, 0.3486], ["Ag", "4i", 0, 0, 0.4467], ["Ag", "4j", 0.5, 0, 0.1987], ["Ga", "4i", 0, 0, 0.2501], ["Ga", "4j", 0.5, 0, 0.1001]], "relaxed_in": "r²SCAN", "starting_structure": "a calculated one from the Alexandria database"}, "values": {"sites": {"Ba1": {"Vzz_1e21_V_per_m2": 8.33, "asymmetry": 0.49, "isotope": "137Ba", "quadrupole_coupling_size_MHz": 47.6, "highest_NQR_line_MHz": 24.7}, "Ba2": {"Vzz_1e21_V_per_m2": 5.19, "asymmetry": 0.17, "isotope": "137Ba", "quadrupole_coupling_size_MHz": 29.6, "highest_NQR_line_MHz": 14.9}, "Ag1": {"Vzz_1e21_V_per_m2": -11.2, "asymmetry": 0.98}, "Ag2": {"Vzz_1e21_V_per_m2": -2.15, "asymmetry": 0.4}, "Ga1": {"Vzz_1e21_V_per_m2": -2.59, "asymmetry": 0.38, "Vzz_axis": "along c", "isotope": "69Ga", "quadrupole_coupling_size_MHz": 10.7, "highest_NQR_line_MHz": 5.49}, "Ga2": {"Vzz_1e21_V_per_m2": 7.23, "asymmetry": 0.53, "Vzz_axis": "along a", "isotope": "69Ga", "quadrupole_coupling_size_MHz": 29.9, "highest_NQR_line_MHz": 15.6}}}, "ground_state": {"method": "r²SCAN", "program": "dft", "energy_above_hull_meV_per_atom": 89, "magnetic_order": "none"}, "notes_on_the_results": {"notes": ["By Löwdin's projections, Ga1's p orbital along the axis of Vzz holds 0.78 electrons, and the two across it 0.69 each on average; Ga2's p orbital along the axis of Vzz holds 0.68 electrons, and the two across it 0.84 each on average. These counts move charge from anions to cations, so they compare only between sites with like neighbours, and to about 0.03 electron. In our tests an imbalance of under 0.2 electron followed the gradient poorly.", "At Ba1, Ba2, Ag1 and Ag2, a coarser mesh of k-points may change the gradient by up to a quarter, or by 0.04 × 10²¹ V/m² where it is small.", "Where the asymmetry is near 1, Vzz's sign and axis say little."]}, "run_times": {"this_property": ["r²SCAN single point with electric field gradients, 2 runs (11 atoms): 10 s (324 k-points) and 20 s (675 k-points) on 16 vCPUs (AMD EPYC).", "r²SCAN single point (11 atoms, 324 k-points): 27 s on 16 vCPUs (Intel Xeon).", "Together these used 15 vCPU-minutes."]}}